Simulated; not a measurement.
{"formula": "BaC2", "space_group": "I4/mmm", "property": "relaxed structure and ground state", "method": {"name": "B3LYP", "program": "dft", "in_general": "The crystal is relaxed with density functional theory in a plane-wave PAW code, using B3LYP, a hybrid functional that was fitted to molecules, with a fifth of exact exchange, with spin. DFT starts from a learned potential's guess (PET-MAD or PET-OMat) where that lies near the starting structure, and from the starting structure too where the guess goes far. A few collinear magnetic orders are tried wherever a moment survives, and the relaxation keeps the starting symmetry unless such an order lowers it. All this is at 0 K, for perfectly ordered crystals, without zero-point energy, spin–orbit coupling, a Hubbard U or long-range dispersion forces. Here r²SCAN relaxes each crystal first and searches its magnetic orders. B3LYP then relaxes it again on a coarser k-mesh, and its energy is corrected to the usual mesh by the change that r²SCAN shows between the two. In HSE06, where we tested it, that leaves an error of about 2 meV per atom in an insulator, and up to 20 in a metal. Where both functionals give a crystal no moments and a gap of over 0.15 eV, and r²SCAN shows that the coarser mesh displaces its structure, that is corrected in the same way."}, "values": {"volume_Å3_per_atom": 23.89, "density_g_per_cm3": 3.74, "formation_energy_eV_per_atom": -0.189, "band_gap_eV": 3.45, "least_direct_gap_eV": 4.0, "magnetic_order": "none"}, "structure": {"cell": {"a": 4.443, "c": 7.261}, "sites": [["Ba", "2a", 0, 0, 0], ["C", "4e", 0, 0, 0.414]], "relaxed_in": "B3LYP", "starting_structure": "a calculated one from the Materials Project", "before_relaxation": {"space_group": "I4/mmm", "cell": {"a": 4.407, "c": 7.269}, "sites": [["Ba", "2a", 0, 0, 0], ["C", "4e", 0, 0, 0.413]]}}, "notes_on_the_results": {"notes": ["Relaxed BaC₂: space group I4/mmm, 3 atoms in the primitive cell, 23.89 Å³ per atom, 3.74 g/cm³", "Neighbours: Ba has 10 C (2 at 3.01 and 8 at 3.20 Å). C has 1 C at 1.25 Å and 5 Ba (1 at 3.01 and 4 at 3.20 Å).", "Formation energy: −0.189 eV per atom, from bcc Ba (space group Im-3m) and graphite (space group P6_3/mmc).", "Magnetism: no moments.", "r²SCAN had relaxed the crystal to 23.14 Å³ per atom.", "Band gap (B3LYP): 3.45 eV, indirect, from the zone-boundary point k = (0.5, 0, 0.5) to the zone-boundary point k = (0.5, 0.5, 0). The least direct gap is 4.00 eV, at the zone-boundary point k = (0.5, 0.5, 0). On this structure r²SCAN's gap is 2.04 eV, from a point near k = (0.35, 0, 0.57) to the zone-boundary point k = (0.5, 0.5, 0), and its least direct gap is 2.71 eV. Here k is in the reciprocal axes of the conventional cell."]}, "run_times": {"this_calculation": ["r²SCAN single point, 4 runs (3 atoms): from 4 s (128 k-points, spin-polarised) to 7 s (600 k-points) on 4 vCPUs, summing to 19 s.", "r²SCAN relaxation (3 atoms, 128 k-points, 4 steps): 5 s on 4 vCPUs (Intel Xeon Platinum 8488C).", "B3LYP relaxation (3 atoms, 75 k-points, 6 steps): 10 s on 16 vCPUs (Intel Xeon 6975P-C).", "r²SCAN single point with band energies, 2 runs (3 atoms, 5×5×5 k-mesh): 8 s (bands at 37 k-points) and 17 s (bands at 90 k-points) on 4 vCPUs.", "B3LYP single point with band energies (3 atoms, 5×5×5 k-mesh, bands at 5 k-points): 10 s on 16 vCPUs (Intel Xeon).", "Together these used 8.6 vCPU-minutes."]}}